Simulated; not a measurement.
{"subject": "A step of wet etching: the Si–O bond of Si(NH₂)₂(OH)–OSiH₃, attacked in water by H₂PO₄⁻, with 3 further water molecules", "context": "The cluster is a free molecule that stands for one site of silicon oxynitride, with no lattice to hold it. The etchant is met in hot phosphoric acid. Clusters and etchants are crossed systematically, so this needn't be a workable etch, and one step's rate isn't a film's etch rate.", "cluster_smiles": "N[Si:1](N)(O)[O:2][SiH3]", "etchant_smiles": "[O-:3]P(O)(O)=O", "numbered_atoms": "1 is the centre, 2 leaves it, and 3 or an atom like it attacks. Protons on N, O, S and halogens are free to move, so the names are of the starting forms.", "total_charge": -1, "method": {"search": "A learned potential (OrbMol-v2), with a correction for the solvent that we fitted to DFT, searched at random for the complexes, intermediates and saddles, with protons passing directly or by way of the other molecules. It kept only paths on which the named etchant breaks the named bond, though a water may bind the centre too, and which leave the cluster's other bonds whole. So an attack by another of the molecules, on another bond or on a capping group may be faster. Most of that search ran on a quicker network that we taught to copy the potential, which then refined the lowest. All structures are closed shells, so no path by way of radicals, or of the solid's own electrons and holes, was searched.", "structures_and_vibrations": "B3LYP-D4 in PySCF, in a C-PCM continuum of water with SMD's radii (but at least 2 Å for metals), then converged the lowest candidates, followed each saddle downhill to both its ends by relaxations in short steps, and gave the vibrations, by differences of its forces. Its basis is def2-SVP on H to F, and def2-TZVP on heavier atoms without the main groups' f functions, with diffuse functions on N, chalcogens and halogens. Every structure, vibration and energy here is from DFT or beyond. ", "energies": "Final energies are single points by PySCF, in the def2-TZVPD basis with density fitting, in SMD's continuum of water at 25 °C, with SMD18's radii for Br and I and at least 2 Å for each metal. Elements past Kr have def2's scalar-relativistic core potentials, and there is no other relativity, no spin–orbit coupling and no counterpoise correction. The second continuum is C-PCM, with 1.2 times the van der Waals radii (1.32 Å for H, and at least 2.4 Å for metals) and no surface tensions. The values in a vacuum are on the same structures. There most ions with two or more negative charges don't bind their last electrons, which only the basis holds in. CCSD(T) is a composite estimate of its basis limit in a vacuum, with ωB97M-V's solvation energy added: Hartree–Fock in quadruple zeta, MP2's correlation extrapolated from triple and quadruple zeta (both by PySCF), and Psi4's DLPNO-CCSD(T) less its local MP2 in triple zeta, with its normal cut-offs, but for a tight one on pairs and looser ones on triples. The bases are jun-cc-pV(n+d)Z for H, B to F and Al to Cl, cc-pwCVnZ for the d block, and aug-cc-pwCVnZ less its highest diffuse shell for the heavier p block, with core potentials from Cu on. The d block's outer cores and the heavier p block's d shells are correlated, and other cores are frozen. On 14 small reactions of ours, the local approximation was 0.014 eV (0.6% of their mean size) from canonical CCSD(T) on average, and at most 0.04 eV (3%), and bound every complex a little too weakly.", "charges_and_bond_orders": "Charges, Wiberg's bond orders (both in intrinsic atomic orbitals) and frontier levels are ωB97M-V's in SMD. Atoms are numbered by their lines in that point's own structure, and angles are in degrees.", "free_energies": "A free energy adds to each method's energy the zero-point and thermal terms of a rigid rotor and harmonic oscillator, with Grimme's free-rotor entropy for soft modes, at 1 mol/L. Each state is the lowest arrangement that was found for it, with no symmetry number or entropy of conformers, so values are for one bond. Changes of conformer and of hydrogen bonds, the moves of protons away from an intermediate's centre or within the reactants' and products' complexes, and a metal's uptake of water are all taken to be fast.", "barriers_and_rates": "The barrier is the largest rise in free energy along the path, from the separate reactants, their complex, or any intermediate that is reached before that rise's top. B3LYP-D4, with estimated thermal terms, judges which minima off the path are so reached. But where such a minimum seemed deep enough to raise the barrier, and its way in lay within about 30 kJ/mol of that top, ωB97M-V at 25 °C settles it for all methods. Every method's barrier is along the path that is lowest by ωB97M-V, which needn't be its own lowest. Rates are Eyring's, with no tunnelling or recrossing. The continuum is that of pure water at 25 °C at every temperature, which is a rough stand-in for a hot or concentrated bath, and its own entropy is counted in the energy. Bringing molecules together costs a gas's entropy here, so a barrier from the separate reactants probably grows too fast with temperature, by roughly 15 kJ/mol in 100 K, and these rates give no reliable activation energy."}, "known_errors": "These calculations missed their check against measurements, in every method. On 31 measured rates of molecules in water, ωB97M-V's barriers are 13 kJ/mol (17%) off on average, which is over a hundredfold in rate. It orders 49 of 53 clearly different pairs of molecules' rates rightly, but its differences are about as far off as the measured ones are large. Against 19 etch rates of Si, Ge and their compounds, each taken as one site's barrier, it's 27 kJ/mol (30%) off, and orders only 16 of 21 clear pairs rightly, so it doesn't predict selectivities. Its 22 activation energies are 30 kJ/mol (51%) too low on average. No molecule tested an oxidation, fluoride's attack on Si, or any bond of Si or Ge but Si–O, and nothing tested HfO₂, ZrO₂, a low-k film or any III–V compound but AlN. For Si–O bonds, ωB97M-V's barriers are 13 kJ/mol (19%) too high on average for four methylsiloxanes with H₃O⁺ and OH⁻, but 30 (30%) too low against six etch rates of silica. In our own tests, three new searches in place of the one, with an earlier and less thorough way of following them up, moved 102 barriers by 4 kJ/mol (6%) on average, 13 of them by over 10, and by at most 26. Converging and vibrating the structures again in a triple-zeta basis on every atom moved 21 smaller cases' barriers by 1.2 kJ/mol (1.4%) on average, and by at most 4. The forces leave out the grid's response. Adding it, on a finer grid, moved 34 structures' free energies by 0.3 kJ/mol on average (0.4% of a typical barrier), and by at most 3.", "separate_reactants": {"about": "The zero of every level is the cluster alone at 1 mol/L, and the etchant together with its waters at 1 mol/L, each in the continuum.", "cluster": {"centre": "Si2", "centre's_charge": 1.85, "centre's_neighbours": [{"atoms": "Si2–O5", "group": "O(Si), which leaves", "length_ang": 1.643, "bond_order": 0.69, "charge": -1.02, "hydrogen_bonds_accepted": 0}, {"atoms": "Si2–N1", "group": "NH₂", "length_ang": 1.702, "bond_order": 0.82, "charge": -1.06, "hydrogen_bonds_accepted": 0, "angle_from_the_leaving_atom": 107}, {"atoms": "Si2–N3", "group": "NH₂", "length_ang": 1.7, "bond_order": 0.83, "charge": -1.06, "hydrogen_bonds_accepted": 0, "angle_from_the_leaving_atom": 117}, {"atoms": "Si2–O4", "group": "OH", "length_ang": 1.658, "bond_order": 0.72, "charge": -0.92, "hydrogen_bonds_accepted": 0, "angle_from_the_leaving_atom": 101}], "highest_filled_eV": -9.888, "lowest_empty_eV": 0.752}, "etchant_with_its_waters": {"molecules": "H₂PO₄⁻ + 3 H₂O", "highest_filled_eV": -10.132}}, "mechanism": "associative: the centre takes a new group, and the bond breaks afterwards", "lowest_path_found": [{"point": "the reactants' complex", "molecules": "Si₂H₈N₂O₂ + H₂PO₄⁻ + 3 H₂O", "free_energy_at_25_C_kJ_per_mol": {"ωB97M-V": 12.7, "PBE0-D3(BJ)": 1.4, "r²SCAN-D4": -0.4, "LC-ωPBE-D3(BJ)": 7.2, "ωB97M-V in C-PCM": 15.8}, "energy_without_thermal_terms_by_ωB97M-V_kJ_per_mol": -54.3, "centre": "Si2", "centre's_charge": 1.84, "centre's_neighbours": [{"atoms": "Si2–O5", "group": "O(Si), which leaves", "length_ang": 1.636, "bond_order": 0.71, "charge": -1.02, "hydrogen_bonds_accepted": 0}, {"atoms": "Si2–N1", "group": "NH₂", "length_ang": 1.694, "bond_order": 0.84, "charge": -1.06, "hydrogen_bonds_accepted": 0, "angle_from_the_leaving_atom": 108}, {"atoms": "Si2–N3", "group": "NH₃", "length_ang": 1.848, "bond_order": 0.5, "charge": -0.81, "hydrogen_bonds_accepted": 0, "angle_from_the_leaving_atom": 100}, {"atoms": "Si2–O4", "group": "O", "length_ang": 1.577, "bond_order": 0.99, "charge": -1.07, "hydrogen_bonds_accepted": 2, "angle_from_the_leaving_atom": 117}]}, {"point": "saddle 1", "what": "Between the two ends of its descents, Si2–O7 forms and H19 moves from O10 to O4.", "unstable_mode_per_cm": "123i", "that_mode_mostly_changes": ["Si2–O7"], "free_energy_at_25_C_kJ_per_mol": {"ωB97M-V": 35.0, "PBE0-D3(BJ)": 29.2, "r²SCAN-D4": 24.1, "LC-ωPBE-D3(BJ)": 31.6, "ωB97M-V in C-PCM": 37.3}, "energy_without_thermal_terms_by_ωB97M-V_kJ_per_mol": -40.6, "centre": "Si2", "centre's_charge": 1.8, "centre's_neighbours": [{"atoms": "Si2–O5", "group": "O(Si), which leaves", "length_ang": 1.643, "bond_order": 0.7, "charge": -1.01, "hydrogen_bonds_accepted": 0}, {"atoms": "Si2–N1", "group": "NH₂", "length_ang": 1.73, "bond_order": 0.76, "charge": -1.02, "hydrogen_bonds_accepted": 1, "angle_from_the_leaving_atom": 117}, {"atoms": "Si2–N3", "group": "NH₃", "length_ang": 1.887, "bond_order": 0.49, "charge": -0.78, "hydrogen_bonds_accepted": 0, "angle_from_the_leaving_atom": 96}, {"atoms": "Si2–O4", "group": "O", "length_ang": 1.591, "bond_order": 0.94, "charge": -1.05, "hydrogen_bonds_accepted": 2, "angle_from_the_leaving_atom": 117}, {"atoms": "Si2–O7", "group": "O(P)", "length_ang": 2.414, "bond_order": 0.17, "charge": -1.05, "hydrogen_bonds_accepted": 0, "angle_from_the_leaving_atom": 81}], "other_changing_bonds": [{"atoms": "O4–H19", "length_ang": 1.447, "bond_order": 0.23}, {"atoms": "O10–H19", "length_ang": 1.053, "bond_order": 0.61}]}, {"point": "intermediate 1", "what": "an adduct", "molecules": "Si₂H₁₀PN₂O₆⁻ + 3 H₂O", "free_energy_at_25_C_kJ_per_mol": {"ωB97M-V": -25.3, "PBE0-D3(BJ)": -29.1, "r²SCAN-D4": -33.6, "LC-ωPBE-D3(BJ)": -30.3, "ωB97M-V in C-PCM": -22.0}, "energy_without_thermal_terms_by_ωB97M-V_kJ_per_mol": -109.5, "centre": "Si2", "centre's_charge": 1.8, "centre's_neighbours": [{"atoms": "Si2–O5", "group": "O(Si), which leaves", "length_ang": 1.668, "bond_order": 0.67, "charge": -1.02, "hydrogen_bonds_accepted": 0}, {"atoms": "Si2–N1", "group": "NH₂", "length_ang": 1.739, "bond_order": 0.76, "charge": -1.01, "hydrogen_bonds_accepted": 1, "angle_from_the_leaving_atom": 121}, {"atoms": "Si2–N3", "group": "NH₃", "length_ang": 1.993, "bond_order": 0.41, "charge": -0.76, "hydrogen_bonds_accepted": 0, "angle_from_the_leaving_atom": 87}, {"atoms": "Si2–O4", "group": "OH", "length_ang": 1.671, "bond_order": 0.71, "charge": -0.91, "hydrogen_bonds_accepted": 1, "angle_from_the_leaving_atom": 117}, {"atoms": "Si2–O7", "group": "O(P)", "length_ang": 1.777, "bond_order": 0.53, "charge": -0.99, "hydrogen_bonds_accepted": 0, "angle_from_the_leaving_atom": 93}]}, {"point": "saddle 2", "what": "Between the two ends of its descents, Si2–O5 breaks and H26 moves from O10 to O5.", "unstable_mode_per_cm": "116i", "that_mode_mostly_changes": ["Si2–O5"], "free_energy_at_25_C_kJ_per_mol": {"ωB97M-V": 34.4, "PBE0-D3(BJ)": 31.2, "r²SCAN-D4": 25.0, "LC-ωPBE-D3(BJ)": 29.9, "ωB97M-V in C-PCM": 41.7}, "energy_without_thermal_terms_by_ωB97M-V_kJ_per_mol": -37.3, "centre": "Si2", "centre's_charge": 1.82, "centre's_neighbours": [{"atoms": "Si2–O5", "group": "OH(Si), which leaves", "length_ang": 2.286, "bond_order": 0.2, "charge": -0.88, "hydrogen_bonds_accepted": 0}, {"atoms": "Si2–N1", "group": "NH₂", "length_ang": 1.687, "bond_order": 0.88, "charge": -1.04, "hydrogen_bonds_accepted": 0, "angle_from_the_leaving_atom": 84}, {"atoms": "Si2–N3", "group": "NH₃", "length_ang": 1.881, "bond_order": 0.5, "charge": -0.78, "hydrogen_bonds_accepted": 0, "angle_from_the_leaving_atom": 177}, {"atoms": "Si2–O4", "group": "OH", "length_ang": 1.631, "bond_order": 0.77, "charge": -0.93, "hydrogen_bonds_accepted": 0, "angle_from_the_leaving_atom": 86}, {"atoms": "Si2–O11", "group": "O(P)", "length_ang": 1.64, "bond_order": 0.71, "charge": -1.0, "hydrogen_bonds_accepted": 0, "angle_from_the_leaving_atom": 83}], "other_changing_bonds": [{"atoms": "O5–H26", "length_ang": 1.028, "bond_order": 0.65}, {"atoms": "O10–H26", "length_ang": 1.525, "bond_order": 0.18}]}, {"point": "the products' complex", "molecules": "SiH₆PN₂O₅⁻ + SiH₄O + 3 H₂O", "free_energy_at_25_C_kJ_per_mol": {"ωB97M-V": 17.6, "PBE0-D3(BJ)": 4.4, "r²SCAN-D4": 3.2, "LC-ωPBE-D3(BJ)": 10.1, "ωB97M-V in C-PCM": 22.1}, "energy_without_thermal_terms_by_ωB97M-V_kJ_per_mol": -45.4, "centre": "Si2", "centre's_charge": 1.88, "centre's_neighbours": [{"atoms": "Si2–O5", "group": "OH(Si), which leaves", "length_ang": 3.647, "bond_order": 0, "charge": -0.93, "hydrogen_bonds_accepted": 1}, {"atoms": "Si2–N1", "group": "NH₂", "length_ang": 1.679, "bond_order": 0.88, "charge": -1.05, "hydrogen_bonds_accepted": 0}, {"atoms": "Si2–N3", "group": "NH₃", "length_ang": 1.835, "bond_order": 0.53, "charge": -0.81, "hydrogen_bonds_accepted": 0}, {"atoms": "Si2–O4", "group": "OH", "length_ang": 1.613, "bond_order": 0.83, "charge": -0.94, "hydrogen_bonds_accepted": 0}, {"atoms": "Si2–O11", "group": "O(P)", "length_ang": 1.618, "bond_order": 0.76, "charge": -1.0, "hydrogen_bonds_accepted": 0}]}], "other_minima": [{"point": "intermediate 2", "what": "an adduct", "molecules": "Si₂H₁₀PN₂O₆⁻ + 3 H₂O", "free_energy_at_25_C_kJ_per_mol": {"ωB97M-V": -25.6, "PBE0-D3(BJ)": -31.5, "r²SCAN-D4": -35.9, "LC-ωPBE-D3(BJ)": -32.7, "ωB97M-V in C-PCM": -15.0}, "energy_without_thermal_terms_by_ωB97M-V_kJ_per_mol": -107.0, "centre": "Si2", "centre's_charge": 1.86, "centre's_neighbours": [{"atoms": "Si2–O5", "group": "O(Si), which leaves", "length_ang": 1.643, "bond_order": 0.7, "charge": -1.01, "hydrogen_bonds_accepted": 0}, {"atoms": "Si2–N1", "group": "NH₃", "length_ang": 1.966, "bond_order": 0.43, "charge": -0.76, "hydrogen_bonds_accepted": 0, "angle_from_the_leaving_atom": 91}, {"atoms": "Si2–N3", "group": "NH₃", "length_ang": 1.945, "bond_order": 0.45, "charge": -0.77, "hydrogen_bonds_accepted": 0, "angle_from_the_leaving_atom": 91}, {"atoms": "Si2–O4", "group": "OH", "length_ang": 1.651, "bond_order": 0.74, "charge": -0.95, "hydrogen_bonds_accepted": 0, "angle_from_the_leaving_atom": 115}, {"atoms": "Si2–O10", "group": "O(P)", "length_ang": 1.651, "bond_order": 0.7, "charge": -1.01, "hydrogen_bonds_accepted": 0, "angle_from_the_leaving_atom": 120}]}], "net_reaction": {"about": "That bond's reaction with the neutral reagent, between separate molecules in the continuum with no explicit water, each at 1 mol/L but for water, which is pure. The form of N[Si](N)(O)OP(=O)(O)O that is used has NH₃(Si) and O(P) in place of the named form's NH₂(Si) and OH(P), since none was found that is clearly lower by ωB97M-V. Against eight measured equilibria, ωB97M-V's net reactions are 28 kJ/mol (109%) too favourable for the four in which HF replaces a borate's OH, and 6 (47%) off on average for the rest.", "smiles": "N[Si](N)(O)O[SiH3] + O=P(O)(O)O >> N[Si](N)(O)OP(=O)(O)O + O[SiH3]", "free_energy_at_25_C_kJ_per_mol": {"ωB97M-V": -16.9, "PBE0-D3(BJ)": -21.1, "r²SCAN-D4": -21.1, "LC-ωPBE-D3(BJ)": -21.5, "CCSD(T)": -15.9, "ωB97M-V in C-PCM": -6.4}, "energy_without_thermal_terms_by_ωB97M-V_kJ_per_mol": -26.8}, "other_saddles_or_held_points": {"about": "These are the structures' own B3LYP-D4 energies, with no thermal terms, above the reactants' complex. None is on the paths above.", "list": [{"between": ["intermediate 2", "intermediate 1"], "is_a_saddle": true, "energy_kJ_per_mol": 1.0, "changing_bonds_ang": ["N–H 1.17", "O–H 1.05", "O–H 1.37", "O–H 1.47"]}, {"between": ["intermediate 1", "an adduct"], "is_a_saddle": true, "energy_kJ_per_mol": 53.1, "changing_bonds_ang": ["O–H 1.14", "O–H 1.50", "O–H 1.04", "O–H 1.29"]}, {"between": ["the products' complex", "an adduct"], "is_a_saddle": true, "energy_kJ_per_mol": 60.4, "changing_bonds_ang": ["Si–O 2.32"]}]}, "starts_in_the_search": 10009, "series": ["Si–OSiH₃, with OH or NH₂ on the centre, in which what changes is the number of NH₂ groups on the centre", "Si(NH₂)₂(OH)–OSiH₃ with each etchant"], "structures_ang": {"the separate cluster": ["N 0.724 0.107 1.628", "Si -0.572 0.125 0.525", "N -0.948 1.754 0.217", "O -1.983 -0.631 0.955", "O -0.111 -0.798 -0.753", "Si 1.092 -1.103 -1.828", "H 1.263 -0.742 1.788", "H 0.705 0.691 2.461", "H -1.824 2.013 -0.232", "H -0.217 2.435 0.027", "H -2.483 -0.242 1.688", "H 0.589 -2.088 -2.815", "H 2.276 -1.665 -1.131", "H 1.488 0.143 -2.530"], "the reactants' complex": ["N -2.358 0.131 -2.511", "Si -1.017 0.560 -1.570", "N -1.364 0.219 0.213", "O 0.326 -0.205 -1.884", "O -0.940 2.194 -1.532", "Si -0.019 3.533 -1.270", "O 2.335 0.778 -0.635", "P 2.408 0.350 0.899", "O 3.581 1.029 1.530", "O 1.050 0.574 1.546", "O 2.710 -1.228 0.882", "O -1.282 -2.549 1.151", "O 0.035 -1.315 3.178", "O 0.893 -2.483 -0.579", "H 0.470 -0.618 2.615", "H -3.232 0.650 -2.465", "H -1.587 -0.774 0.402", "H -0.498 0.420 0.774", "H 1.543 0.376 -1.158", "H -0.854 4.718 -1.572", "H 1.168 3.523 -2.158", "H 0.421 3.584 0.145", "H -2.512 -0.838 -2.781", "H 0.767 -1.835 3.543", "H -1.845 -3.290 1.419", "H -0.847 -2.211 1.977", "H -2.132 0.780 0.597", "H 2.021 -1.759 0.371", "H 0.111 -2.630 -0.002", "H 0.649 -1.685 -1.125"], "saddle 1": ["N -0.687 -0.270 -1.503", "Si -0.900 -0.246 0.214", "N -1.424 -2.052 0.375", "O 0.353 -0.252 1.194", "O -2.302 0.392 0.787", "Si -2.890 1.865 1.234", "O -0.444 2.083 -0.223", "P 0.836 2.780 0.197", "O 0.773 4.246 0.495", "O 1.417 1.988 1.450", "O 1.934 2.599 -0.969", "O 2.096 0.076 -1.849", "O 0.847 -3.597 -0.547", "O 2.453 -1.578 0.383", "H 2.024 1.654 -1.294", "H -0.882 0.608 -1.980", "H -2.288 -2.280 -0.129", "H -1.583 -2.299 1.357", "H 1.012 1.016 1.424", "H -4.164 1.575 1.943", "H -1.997 2.572 2.180", "H -3.210 2.723 0.071", "H -1.104 -1.043 -2.022", "H 1.524 -2.946 -0.237", "H 1.124 -0.131 -1.802", "H 0.912 -3.581 -1.514", "H -0.678 -2.689 0.023", "H 2.469 -0.470 -1.124", "H 3.107 -1.674 1.092", "H 1.673 -1.070 0.775"], "intermediate 1": ["N -0.747 -0.797 -1.784", "Si -1.111 -0.520 -0.106", "N -1.521 -2.462 0.078", "O 0.018 -0.792 1.096", "O -2.676 -0.231 0.394", "Si -3.507 1.159 0.691", "O -0.753 1.212 -0.274", "P 0.409 2.195 0.124", "O -0.091 3.604 0.191", "O 1.075 1.644 1.381", "O 1.461 2.132 -1.091", "O 2.059 -0.363 -1.861", "O 3.586 0.737 1.517", "O 2.641 -1.691 0.534", "H 1.754 1.206 -1.344", "H -0.868 0.002 -2.404", "H -2.312 -2.759 -0.501", "H -1.768 -2.684 1.047", "H 0.469 0.045 1.381", "H -4.860 0.752 1.144", "H -2.875 1.963 1.766", "H -3.650 1.991 -0.528", "H -1.064 -1.644 -2.251", "H 2.680 1.146 1.443", "H 1.105 -0.635 -1.911", "H 4.117 1.181 0.839", "H -0.728 -3.064 -0.165", "H 2.394 -0.868 -1.084", "H 3.072 -0.896 0.929", "H 1.692 -1.562 0.750"], "saddle 2": ["N -2.735 0.390 -1.086", "Si -1.443 -0.226 -0.193", "N -2.403 -1.570 0.704", "O -0.944 0.557 1.147", "O -0.236 1.334 -1.349", "Si -0.147 2.947 -0.957", "O 1.711 -1.820 0.385", "P 1.214 -1.538 -1.036", "O 1.357 -2.694 -1.988", "O 1.765 -0.206 -1.585", "O -0.391 -1.272 -0.893", "O -0.185 -2.859 2.006", "O 1.626 0.443 1.824", "O 3.214 1.576 -0.202", "H -0.015 -2.486 2.884", "H -2.634 1.078 -1.823", "H -2.868 -2.236 0.078", "H -3.119 -1.206 1.342", "H 0.027 0.593 1.389", "H -1.537 3.447 -0.884", "H 0.533 3.170 0.340", "H 0.597 3.668 -2.019", "H -3.662 -0.026 -1.055", "H 2.192 1.021 1.267", "H 0.544 -2.500 1.430", "H 0.631 0.812 -1.527", "H -1.720 -2.113 1.277", "H 1.726 -0.442 1.377", "H 2.767 0.866 -0.737", "H 4.135 1.290 -0.115"], "the products' complex": ["N -1.638 2.214 0.028", "Si -0.393 1.189 0.495", "N -1.008 -0.029 1.722", "O 0.782 2.005 1.242", "O -2.246 -1.903 -0.058", "Si -3.496 -1.505 -1.058", "O 2.009 -1.174 0.066", "P 1.021 -1.051 -1.096", "O 0.048 -2.218 -1.176", "O 1.684 -0.691 -2.409", "O 0.076 0.255 -0.741", "O 1.168 -1.639 2.532", "O 3.170 1.214 0.512", "O 3.137 1.577 -2.254", "H 1.795 -1.205 3.130", "H -1.816 3.091 0.512", "H -1.638 -0.715 1.255", "H -1.529 0.406 2.492", "H 1.739 1.773 1.010", "H -3.281 -0.173 -1.686", "H -3.665 -2.510 -2.140", "H -4.723 -1.456 -0.228", "H -2.448 1.888 -0.494", "H 3.252 1.505 -0.426", "H 1.550 -1.517 1.616", "H -1.335 -2.057 -0.495", "H -0.231 -0.595 2.147", "H 2.866 0.271 0.408", "H 2.587 0.751 -2.356", "H 2.563 2.299 -2.552"], "intermediate 2": ["N -1.411 -1.664 0.004", "Si -0.788 0.169 0.350", "N -0.084 1.953 0.676", "O -1.949 0.767 -0.661", "O -1.231 0.039 1.927", "Si -0.888 -0.491 3.438", "O 1.359 1.387 -1.854", "P 1.886 0.126 -1.169", "O 2.043 -1.054 -2.122", "O 0.705 -0.342 -0.136", "O 3.109 0.376 -0.297", "O -0.929 0.842 -3.156", "O 2.531 1.512 2.062", "O -0.387 -1.903 -2.821", "H -2.414 -1.780 0.176", "H -0.926 -2.369 0.566", "H 0.714 1.941 1.332", "H -0.788 2.603 1.033", "H -1.692 0.844 -1.619", "H -1.955 -0.015 4.349", "H -0.841 -1.975 3.460", "H 0.424 0.040 3.884", "H 2.351 0.790 2.682", "H -1.232 -1.904 -0.984", "H -0.847 -0.132 -3.246", "H -0.045 1.107 -2.773", "H 0.282 2.327 -0.209", "H 2.775 1.062 1.204", "H 0.561 -1.658 -2.601", "H -0.334 -2.595 -3.495"]}, "run_times": ["search by a learned potential (OrbMol-v2) plus a model of solvation (30 atoms): 996 s on 32 vCPUs (AMD EPYC).", "convergence of saddles, with the descents to their ends, by B3LYP-D4 in C-PCM water, in PySCF, 5 runs (30 atoms): 849 to 1,731 s each on 16 vCPUs (AMD EPYC, Intel Xeon).", "relaxation of the lowest candidates by B3LYP-D4 in C-PCM water, in PySCF, 4 runs (30 atoms): 446 to 587 s each on 16 vCPUs (AMD EPYC).", "vibrations by B3LYP-D4 in C-PCM water, in PySCF, 6 runs (30 atoms): 845 to 1,095 s each on 32 vCPUs (AMD EPYC, Intel Xeon).", "def2-TZVPD single points in PySCF, in four functionals in SMD water, and in ωB97M-V also in C-PCM and a vacuum, 10 runs (30 atoms): 745 to 1,123 s each on 8 vCPUs (AMD EPYC, Intel Xeon).", "search by a learned potential (OrbMol-v2) plus a model of solvation, 3 runs (14 to 16 atoms): 66 to 438 s each on 16 vCPUs (AMD EPYC).", "relaxation of the lowest candidates by B3LYP-D4 in C-PCM water, in PySCF, 4 runs (6 to 16 atoms): 17 to 199 s each on 4 vCPUs (AMD EPYC).", "vibrations by B3LYP-D4 in C-PCM water, in PySCF, 3 runs (14 to 16 atoms): 98 to 207 s each on 16 vCPUs (AMD EPYC, Intel Xeon).", "search by a learned potential (OrbMol-v2) plus a model of solvation, 2 runs (6 to 8 atoms): 18 to 161 s each on 4 vCPUs (AMD EPYC).", "vibrations by B3LYP-D4 in C-PCM water, in PySCF, 2 runs (6 to 8 atoms): 21 to 79 s each on 4 vCPUs (AMD EPYC).", "relaxation of the lowest candidates by B3LYP-D4 in C-PCM water, in PySCF (16 atoms): 210 s on 8 vCPUs (AMD EPYC).", "def2-TZVPD single points in PySCF, in four functionals in SMD water, and in ωB97M-V also in C-PCM and a vacuum, 5 runs (6 to 16 atoms): 39 to 262 s each on 4 vCPUs (AMD EPYC)."]}